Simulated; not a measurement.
{"formula": "Ra2Cu(OH)6", "space_group": "P2_1/c", "property": "refractive index and optical absorption", "method": {"name": "r²SCAN by independent particles, moved to HSE06's gap, without excitons, local fields, phonons or spin–orbit coupling", "program": "dft", "known_error": "We have no test on magnets, and in our tests on 54 other crystals with direct gaps over 1.2 eV, it missed the refractive index measured below the gap by 3% on average."}, "notes": ["In a magnet one shift for all transitions is crude, and those within an ion's own shell, which colour many such crystals, are missing.", "The onsets share the error of HSE06's gap. In our tests on nine magnetic oxides of copper, HSE06's gap was always wider than the measured one, by 1.4 eV on average.", "The remaining notes are on the crystal's structure and ground state.", "Nearly all the compounds of Ra from which the hull is built are copies of like elements' compounds, so a missing competing phase is likelier than usual.", "r²SCAN can choose the wrong magnetic order, or give one to a crystal that really has none."], "caution": "The crystal's structure or ground state is in some doubt; see the notes after the results.", "values": {"refractive_index_at_long_wavelengths": 1.7, "electronic_permittivity": 2.89, "refractive_index_at_589_nm": 1.72, "refractive_index_at_589_nm_by_polarisation": {"at 9° from a": 1.7, "along b": 1.71, "nearly perpendicular to the ab plane": 1.73}, "birefringence_at_long_wavelengths": 0.026, "birefringence_at_589_nm": 0.03, "abbe_number": 55, "onset_of_direct_absorption_at_1_per_μm_eV": 4.85, "onset_above_band_gap_eV": 0.68, "onset_of_direct_absorption_at_10_per_μm_eV": 5.86, "direct_absorption_at_589_nm_per_μm": 0, "efficiency_of_an_ideal_solar_cell_0.5_μm_thick_by_direct_absorption_percent": 0.0}, "structure": {"cell": {"a": 6.155, "b": 6.661, "c": 10.231, "beta": 123.9}, "sites": [["Ra", "4e", 0.284, 0.0663, 0.7485], ["Cu", "2a", 0, 0, 0], ["O", "4e", 0.1412, 0.0256, 0.2238], ["O", "4e", 0.1876, 0.7456, 0.0368], ["O", "4e", 0.4588, 0.2568, 0.0599], ["H", "4e", 0.2671, 0.5803, 0.7872], ["H", "4e", 0.2741, 0.7423, 0.9805], ["H", "4e", 0.3623, 0.1406, 0.4812]], "relaxed_in": "r²SCAN", "starting_structure": "a guess, made by putting other elements into another crystal's structure, with its cell estimated from like compounds, by learned potentials and a fit to DFT's volumes"}, "ground_state": {"method": "r²SCAN", "program": "dft", "energy_above_hull_meV_per_atom": 0, "magnetic_order": "ferromagnetic", "kind_of_order_is_decided_in_this_method": false}, "notes_on_the_results": {"notes": ["Every transition is moved up by 2.19 eV, which makes the least direct gap 4.81 eV, as in HSE06. The band gap in HSE06 is 4.16 eV, and without a phonon or the flip of a spin nothing is absorbed between the two.", "The transition across r²SCAN's least direct gap, at Γ, is forbidden or nearly so: its Kane energy 2|p|²/m is under 0.01 eV. The first transition at that point whose mean Kane energy is 1 eV or more lies 2.32 eV higher.", "The polarisations' onsets lie close together: their spread, from where one reaches 1 per μm to where all do, is 0.05 eV.", "Up to 12 eV, the mean ε₂, smoothed by 0.1 eV, has peaks of 1.4 at 6.7 eV and 2.9 at 10.3 eV.", "The remaining notes are on the crystal's structure and ground state.", "The magnetic order is undecided, since the lowest states are too close to rank with confidence.", "The gap depends on the order: in r²SCAN and on the same k-points, another state, with opposed spins and no net moment, has a gap that is 0.09 eV wider.", "Without a U, the gap in r²SCAN of a compound with moments on an open d shell can be several times too narrow."]}, "run_times": {"this_property": ["HSE06 single point with band energies (30 atoms, 18 k-points, bands at 7 k-points, spin-polarised): 56 s on 32 vCPUs (Intel Xeon).", "r²SCAN single point with independent-particle optics, 2 runs (30 atoms, 120 k-points, spin-polarised): 69 s (1 k-point for the optics, 65 empty bands) and 16 min (100 empty bands, k·p interpolation between the k-points) on 16 vCPUs (Intel Xeon).", "Together these used 5.2 vCPU-hours."]}}